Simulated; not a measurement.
{"formula": "MoRh5Pt2", "space_group": "Pbam", "property": "plasma frequency and Fermi velocity", "method": {"name": "r²SCAN", "program": "The DFT code and BoltzTraP2 26.3.1", "known_error": "In our tests on 28 metals, its plasma frequencies missed the measured ones by 13% in the median and were mostly too high, most of all in the magnets Fe and FeSn, at 1.7 and 2.6 times the measured."}, "notes": ["BoltzTraP2 interpolated the bands from 2736 irreducible k-points. The sums over the Fermi surface are at 300 K, without spin–orbit coupling. The plasma frequency is Drude's, unscreened. All electrons are taken to have one mean free path λ, which isn't calculated. Correlations that make electrons heavier are left out."], "structure": {"cell": {"a": 5.412, "b": 10.911, "c": 3.867}, "sites": [["Mo", "2a", 0, 0, 0], ["Rh", "2c", 0, 0.5, 0], ["Rh", "4g", 0.0037, 0.2425, 0], ["Rh", "4h", 0.242, 0.8778, 0.5], ["Pt", "4h", 0.2469, 0.6239, 0.5]], "relaxed_in": "r²SCAN", "starting_structure": "a calculated one from the Alexandria database"}, "values": {"plasma_frequency_eV": 4.38, "rms_fermi_velocity_1e5_m_per_s": 3.13, "resistivity_times_mean_free_path_1e-16_ohm_m2": 9.07, "lowest_plasma_frequency_eV": 3.89, "highest_plasma_frequency_eV": 4.93, "resistivity_times_mean_free_path_along_best_axis_1e-16_ohm_m2": 7.39, "resistivity_times_mean_free_path_along_worst_axis_1e-16_ohm_m2": 10.9}, "ground_state": {"method": "r²SCAN", "program": "dft", "energy_above_hull_meV_per_atom": 43, "magnetic_order": "none"}, "notes_on_the_results": {"notes": ["The plasma frequency is 4.93 eV along a, 4.26 along b and 3.89 along c, with a root mean square of 4.38. On their own k-mesh, these sums have 1.07 states per eV and atom at the Fermi level.", "The resistivity times λ is 7.39 × 10⁻¹⁶ Ω m² along a, 9.68 along b and 10.9 along c, with a harmonic mean of 9.07."]}, "run_times": {"this_property": ["r²SCAN single point with band energies, 14 runs (16 atoms, 210 k-points): from 21 s to 89 s (both of those: bands at 320 k-points) on 16 vCPUs, summing to 11 min.", "BoltzTraP2, band interpolation and Boltzmann transport, 5 runs (16 atoms, 16 bands): from 4 s (70 irreducible k-points) to 46 s (2,736 irreducible k-points) on 4 vCPUs (Intel Xeon), summing to 70 s.", "Together these used 3.0 vCPU-hours."]}}